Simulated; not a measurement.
{"film": "amorphous In–Ga–Zn oxide (In:Ga:Zn = 1:2:1)", "defect": "an oxygen vacancy", "method": "Plane-wave PAW DFT in VASP 6.6.1, with the potentials In_d, Ga_d_GW, Zn, O and H, at 450 eV, in a periodic amorphous cell of about 72 metal atoms, made self-consistent at the one k-point (¼, ¼, ¼). Each run begins with a rough one in PBEsol, which in a charged cell gives a BRMIX warning, as it starts from neutral atoms. Every run is a single point at a structure that r²SCAN relaxed in our DFT code, in a cell that a learned potential had quenched. A defect's structure is a minimum from a search about one site. It needn't be the lowest there, nor its charge the stable one. The cell has one defect for about 100 O, and a uniform background cancels any charge. Its O are matched to the perfect film's by the least movement, which also names any vacant site, and a distance from the defect is from the nearest of that site and its H. The O K edge is the absorption of X-rays by one O's 1s electron, in the dipole approximation, as the mean of three polarisations. The cell is made self-consistent, without spin, with a whole 1s electron or half of one taken from that O and from the cell, in the meta-GGA r²SCAN or LAK. With that density held, the empty levels are found at four special k-points. A line's energy is its level, plus the cost in total energy of the whole hole in the same functional, plus one constant for each method, which puts crystalline ZnO's highest peak at 537.6 eV, the median of seven published spectra, which span 1.1 eV. Lines are Gaussians, 1 eV wide at half height, and there are no vibrations or excitations of a second electron. Everything is for 528 to 548 eV. The edge is where the cross-section first reaches 0.25 Mb, the mean energy is weighted by it, and a peak is a maximum that stands out by 3% of the highest. An initial-state shift is the depth of r²SCAN's 1s level with no hole, less the mean in the perfect cell. For that, the levels of the half of the atoms that lie furthest from the defect are aligned with the perfect cell's. The O is the hydroxyl's, or at a vacancy the one within 4 Å whose level the vacancy changes most, up or down. It's compared with the O at the same site of the perfect film. A film's spectrum would be the mean over all its O. In, Ga and Zn count as bonded to O within 2.65, 2.35 and 2.5 Å, and to H within 2.45, 2.2 and 2.25, and H to O within 1.3.", "film's_making": "The film is modelled by 8 cubic, periodic and stoichiometric cells of 171 atoms, with no surface and no hydrogen of their own. A learned potential cooled each from a melt, at 10 K/ps from 1,900 to 700 K, at no pressure. r²SCAN relaxed the cells to zero pressure, though a cube keeps a shear stress of about 1 GPa, and aged them: it put a vacancy (neutral, and +2) or a proton at each O, or a hydride beside each metal atom, relaxed, undid that and relaxed again, and kept any form that was over 0.04 eV lower with no O–O or metal–metal bond. A wider search can still find lower ones. A sputtered or ALD film isn't made so, and its structure may differ.", "known_errors": "At three sites in r²SCAN with a whole hole, a 3×3×3 mesh in place of the four k-points changed the cross-section by 1% on average, and moved the edge and peaks by at most 0.1 eV, though a faint peak can come or go. No larger cell was tried, and no second code has repeated a spectrum.", "lab_check": "Six measured peaks of crystalline β-Ga₂O₃, In₂O₃ and Mg(OH)₂ were compared with our nearest ones. On the scale that we had fixed beforehand, from the highest peaks of ZnO and MgO, r²SCAN's with a whole hole were 1.0 eV off on average, or 30% of the peaks' spacing, which misses our bar of 15%. That matched different peaks of MgO, so after seeing the spectra we set the scale here on ZnO alone. On it the miss is 0.5 eV (15%) with a whole hole in either functional, which is no fresh test. Half a hole does as well on the oxides, but gives no separate first peak in the hydroxide. The heights weren't checked, and we found no measured spectrum of a film like these or of a defect.", "series": "O K edges: oxygen vacancies in amorphous In–Ga–Zn oxide (In:Ga:Zn = 1:2:1)", "cell": {"name": "cell 1, site 136", "atoms_with_no_defect": "In18 Ga36 Zn18 O99", "side_Å": 12.86, "film's_density_g/cm³": 5.66}, "charge": "0", "metals_about_the_vacant_site_in_the_perfect_film": "Ga3", "atoms_within_4_Å_of_the_defect_or_described_below,_by_their_numbers_in_this_cell,_xyz_in_Å": "the vacant site: 0.00 0.00 0.00; Ga 48: 0.40 1.47 0.59; Ga 45: -1.73 0.40 -0.48; Ga 43: 1.36 -1.28 -1.47; O 77: -0.36 -1.86 -1.46; O 138: 1.96 1.85 -0.37; Zn 61: -0.95 -0.01 2.58; O 151: 0.79 1.10 2.43; O 148: -1.57 0.48 -2.33; O 130: -2.53 0.17 1.41; O 116: 1.42 0.25 -2.54; O 89: -0.15 -1.74 2.34; O 93: 2.66 -1.35 -0.20; O 166: -3.00 -1.19 -0.58; O 146: -2.81 2.07 -0.38; Ga 19: 1.79 2.02 -2.26; O 133: -0.04 3.40 1.18; In 3: -1.88 -3.09 -0.67; In 11: -1.50 -1.38 -3.34; O 154: 0.28 3.06 -2.56", "O": "atom 133", "is": "the most changed O within 4 Å", "neighbours_(and_how_many_O_each_metal_has)": "Ga at 1.92 Å (4 O), Zn at 1.99 Å (4 O), Ga at 2.06 Å (3 O), In at 2.39 Å (6 O)", "from_the_defect_Å": 3.6, "in_the_perfect_film": "Ga at 1.85 Å (4 O), Zn at 1.91 Å (4 O), In at 2.15 Å (6 O)", "moved_from_there_Å": 0.4, "initial-state_shift_in_r²SCAN_eV": 0.91, "of_which_the_change_from_the_perfect_film_eV": 0.88, "absorption_in_the_perfect_film": {"cross-section_in_Mb_at_every_0.5_eV_from_528_eV": {"r²SCAN, whole hole": "0.00 0.00 0.00 0.00 0.00 0.00 0.01 0.03 0.11 0.27 0.60 1.06 1.36 1.22 0.92 0.91 0.97 0.89 0.76 0.70 0.65 0.61 0.58 0.56 0.52 0.46 0.39 0.34 0.32 0.33 0.37 0.38 0.36 0.33 0.32 0.30 0.28 0.29 0.29 0.28 0.29", "r²SCAN, half a hole": "0.00 0.00 0.00 0.00 0.00 0.01 0.03 0.07 0.14 0.25 0.46 0.77 1.06 1.09 1.04 1.12 1.18 1.15 1.04 0.92 0.87 0.81 0.79 0.77 0.73 0.63 0.52 0.46 0.41 0.41 0.46 0.46 0.42 0.40 0.37 0.33 0.34 0.34 0.32 0.33 0.31", "LAK, whole hole": "0.00 0.00 0.00 0.00 0.00 0.00 0.01 0.04 0.12 0.29 0.63 1.09 1.38 1.21 0.91 0.88 0.93 0.86 0.74 0.67 0.60 0.58 0.56 0.53 0.51 0.45 0.38 0.33 0.31 0.32 0.35 0.37 0.35 0.33 0.32 0.29 0.28 0.29 0.28 0.27 0.28"}, "peaks_in_eV_(and_Mb)": {"r²SCAN, whole hole": "534.1 (1.37), 536.0 (0.97), 543.4 (0.39)", "r²SCAN, half a hole": "534.2 (1.11), 536.1 (1.19), 543.2 (0.47)", "LAK, whole hole": "534.1 (1.38), 536.0 (0.93), 543.5 (0.37)"}, "edge_eV": {"r²SCAN, whole hole": 532.45, "r²SCAN, half a hole": 532.49, "LAK, whole hole": 532.41}, "mean_energy_eV": {"r²SCAN, whole hole": 538.23, "r²SCAN, half a hole": 538.58, "LAK, whole hole": 538.17}}, "absorption_with_the_defect": {"cross-section_in_Mb_at_every_0.5_eV_from_528_eV": {"r²SCAN, whole hole": "0.00 0.00 0.00 0.00 0.00 0.00 0.00 0.02 0.06 0.17 0.44 0.97 1.48 1.54 1.21 0.86 0.76 0.82 0.89 0.93 0.89 0.83 0.66 0.50 0.45 0.42 0.38 0.33 0.27 0.24 0.25 0.25 0.25 0.26 0.26 0.26 0.26 0.27 0.29 0.30 0.33", "r²SCAN, half a hole": "0.00 0.00 0.00 0.00 0.00 0.00 0.02 0.05 0.11 0.20 0.44 0.86 1.20 1.40 1.29 1.02 0.95 1.05 1.16 1.16 1.20 1.16 0.89 0.74 0.68 0.60 0.53 0.41 0.33 0.32 0.30 0.30 0.31 0.31 0.30 0.30 0.30 0.31 0.32 0.34 0.38", "LAK, whole hole": "0.00 0.00 0.00 0.00 0.00 0.00 0.00 0.03 0.07 0.19 0.48 1.01 1.48 1.52 1.18 0.81 0.71 0.78 0.86 0.89 0.85 0.79 0.64 0.48 0.43 0.40 0.36 0.32 0.26 0.23 0.24 0.25 0.25 0.26 0.27 0.26 0.26 0.27 0.28 0.30 0.33"}, "peaks_in_eV_(and_Mb)": {"r²SCAN, whole hole": "534.3 (1.58), 537.4 (0.93)", "r²SCAN, half a hole": "534.6 (1.41), 538.2 (1.21)", "LAK, whole hole": "534.3 (1.56), 537.4 (0.89)"}, "edge_eV": {"r²SCAN, whole hole": 532.7, "r²SCAN, half a hole": 532.65, "LAK, whole hole": 532.66}, "mean_energy_eV": {"r²SCAN, whole hole": 538.01, "r²SCAN, half a hole": 538.29, "LAK, whole hole": 537.98}}, "change_from_the_perfect_film_eV": {"edge": {"r²SCAN, whole hole": 0.25, "r²SCAN, half a hole": 0.16, "LAK, whole hole": 0.24}, "mean energy": {"r²SCAN, whole hole": -0.22, "r²SCAN, half a hole": -0.29, "LAK, whole hole": -0.19}}, "run_times": ["r²SCAN ground state, with core levels and field gradients, in VASP, 2 runs (170 to 171 atoms): 694 to 837 s each on 16 vCPUs (AMD EPYC).", "r²SCAN single point with a core hole, and its absorption at that density, in VASP, 2 runs (170 to 171 atoms): 2,221 to 3,282 s each on 16 vCPUs (Intel Xeon).", "r²SCAN single point with half a core hole, and its absorption at that density, in VASP, 2 runs (170 to 171 atoms): 1,856 to 2,049 s each on 16 vCPUs (AMD EPYC).", "LAK single point with a core hole, and its absorption at that density, in VASP, 2 runs (170 to 171 atoms): 1,904 to 2,604 s each on 16 vCPUs (AMD EPYC, Intel Xeon).", "LAK ground state, with core levels and field gradients, in VASP, 2 runs (170 to 171 atoms): 815 to 845 s each on 16 vCPUs (AMD EPYC, Intel Xeon)."]}